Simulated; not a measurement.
{"formula": "C6H8MnN8O4", "space_group": "Pnnm", "property": "electronic permittivity and Born charges", "method": {"name": "HSE06 perturbation theory, with the ions held, on the structure from r²SCAN+rVV10, in its magnetic order and averaged over that order's domains", "program": "dft", "known_error": "In our tests of HSE06 on 15 magnetic insulators, beside four in which it gave no value or didn't finish, the electronic permittivity was typically 6% from the measured one, and no crystal's mean error was much over 10%, except in two compounds of Eu, whose values were 20 and 51% too high, but no tested crystal was molecular or hydrogen-bonded or was made of layers or chains."}, "notes": ["The indices and the reflectance, at normal incidence, hold well below the gap and above the vibrations, and the polarisability is by Clausius and Mossotti's relation. A single permittivity is a mean over directions, and the single index and the reflectance follow from the mean electronic permittivity. The principal indices are listed lowest first, and the birefringence is their spread.", "Tensors have x along a and y in the plane of a and b, and a Born tensor is that of the atom at its site's listed position, with a row for each direction of the field. An element's sites are numbered in the structure's order.", "The structure's stability wasn't tested in HSE06.", "The remaining notes are on the crystal's structure and ground state.", "Without a U, the gap in r²SCAN+rVV10 of a compound with moments on an open d shell can be several times too narrow.", "r²SCAN+rVV10 can choose the wrong magnetic order, or give one to a crystal that really has none."], "structure": {"cell": {"a": 5.598, "b": 14.326, "c": 7.051}, "sites": [["Mn", "2a", 0, 0, 0], ["C", "4f", 0, 0.5, 0.3899], ["C", "4g", 0.1597, 0.2944, 0], ["C", "4g", 0.1608, 0.7902, 0], ["O", "8h", 0.1976, 0.4898, 0.3086], ["N", "4g", 0.0239, 0.1534, 0], ["N", "4g", 0.0839, 0.7012, 0], ["N", "4g", 0.2287, 0.2069, 0], ["N", "4g", 0.2398, 0.6248, 0], ["H", "4g", 0.2758, 0.3546, 0], ["H", "4g", 0.3484, 0.8082, 0], ["H", "8h", 0.2058, 0.5847, 0.1165]], "relaxed_in": "r²SCAN+rVV10", "starting_structure": "a measured one from the Crystallography Open Database"}, "values": {"electronic_permittivity": 2.44, "refractive_index": 1.56, "principal_refractive_indices": [1.439, 1.582, 1.654], "birefringence": 0.215, "reflectance_below_the_gap": 0.048, "electronic_polarisability_Å3_per_formula_unit": 21.9, "electronic_permittivity_tensor": [[2.74, 0, 0], [0, 2.5, 0], [0, 0, 2.07]], "born_charges_e": [{"site": "Mn", "mean": 2.39, "tensor": [[3.12, -0.2, 0], [0.12, 2.58, 0], [0, 0, 1.48]]}, {"site": "C1", "mean": 1.52, "tensor": [[2.95, -0.32, 0], [-0.04, 0.52, 0], [0, 0, 1.11]]}, {"site": "C2", "mean": 0.21, "tensor": [[0.4, -0.13, 0], [-0.2, 0.11, 0], [0, 0, 0.11]]}, {"site": "C3", "mean": 0.3, "tensor": [[0.08, -0.13, 0], [-0.06, 0.65, 0], [0, 0, 0.16]]}, {"site": "O", "mean": -1.41, "tensor": [[-2.21, 0.12, 0.42], [0.03, -0.88, 0.1], [0.09, 0.1, -1.15]]}, {"site": "N1", "mean": -0.53, "tensor": [[-0.44, 0.23, 0], [0.01, -0.87, 0], [0, 0, -0.28]]}, {"site": "N2", "mean": -0.19, "tensor": [[-0.25, -0.09, 0], [0.07, -0.15, 0], [0, 0, -0.18]]}, {"site": "N3", "mean": -0.48, "tensor": [[-0.6, 0.03, 0], [0.33, -0.45, 0], [0, 0, -0.37]]}, {"site": "N4", "mean": -0.48, "tensor": [[-0.41, -0.05, 0], [-0.26, -0.55, 0], [0, 0, -0.49]]}, {"site": "H1", "mean": 0.22, "tensor": [[0.27, 0.02, 0], [0.03, 0.14, 0], [0, 0, 0.24]]}, {"site": "H2", "mean": 0.26, "tensor": [[0.43, 0.04, 0], [-0.01, 0.15, 0], [0, 0, 0.19]]}, {"site": "H3", "mean": 0.4, "tensor": [[0.2, 0.12, 0.04], [0.08, 0.45, -0.32], [0.11, -0.31, 0.54]]}]}, "ground_state": {"method": "r²SCAN+rVV10", "program": "dft", "energy_above_hull_meV_per_atom": 259, "magnetic_order": "antiferromagnetic"}, "run_times": {"this_property": ["HSE06 single point (108 atoms, 4 k-points, spin-polarised): 93 s on 16 vCPUs (Intel Xeon).", "HSE06 DFPT permittivity and Born charges with their ground state (108 atoms, 4 k-points, further k-points of its own for the field's response, spin-polarised): 11 min on 32 vCPUs (AMD EPYC).", "Together these used 6.3 vCPU-hours."]}}